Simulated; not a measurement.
{"formula": "HgCdTe2", "space_group": "R3m", "property": "vacancy", "of": {"defect": "Hg vacancy", "charge": 0}, "method": {"name": "r²SCAN+rVV10 supercell, relaxed in a fixed cell", "program": "dft", "known_error": "In 25 pure metals the vacancy's energy was 0.3 eV from the measured one on average and up to 1.1 eV off, and five vacancies other than O's in compounds with a gap were 0.2 to 1.1 eV too low; no alloy or metallic compound was checked, and of magnetic compounds only two oxides, whose O vacancies were 0.3 and 0.9 eV too high."}, "notes": ["It is in a supercell of 64 atoms that repeats every 13.0 Å.", "In the compound the chemical potential of Hg is at most its element's, and wherever it is lower, the vacancy costs less by as much.", "A hybrid might put the form with bonded anions lowest, since a functional without exact exchange favours holes that are spread out. HSE with 34.5% exact exchange and spin–orbit coupling puts the Te–Te pair of CdTe's Cd vacancy 0.52 eV under the tetrahedral form (Kavanagh et al., arXiv:2103.00984).", "This functional tends to spread holes that may really be localised, with a distortion and a deep level, and no starting structure was made to localise a single one.", "Only the neutral defect was calculated, though in a crystal with a gap a charged one may cost less.", "The values leave out spin–orbit coupling.", "The remaining notes are on the crystal's structure and ground state.", "With spin–orbit coupling a gap in r²SCAN+rVV10 is usually too narrow, so it needn't be nearer the real one than the gap without."], "caution": "Some of these results are doubtful; see the notes after them.", "values": {"formation_energy_with_its_atom_put_in_its_element_eV": 1.39, "the_same_with_no_atom_moved_eV": 2.0, "element_as": "solid Hg (space group R-3m)", "change_of_net_moment_muB": 0.0}, "structure": {"cell": {"a": 4.615, "c": 22.558}, "sites": [["Hg", "3a", 0, 0, 0], ["Cd", "3a", 0, 0, 0.4997], ["Te", "3a", 0, 0, 0.1255], ["Te", "3a", 0, 0, 0.6249]], "relaxed_in": "r²SCAN+rVV10", "starting_structure": "a calculated one from the Materials Project"}, "ground_state": {"method": "r²SCAN+rVV10", "program": "dft", "energy_above_hull_meV_per_atom": 4, "magnetic_order": "none"}, "notes_on_the_results": {"notes": ["Relaxing moves the nearest atoms: 4 Te by 0.33 Å inwards on average.", "The crystal's gap in r²SCAN+rVV10 is 0.17 eV, and the vacancy leaves 2.0 holes in the valence band or near it. Electrons or holes crowd the band of so small a cell, and an estimate of that, 0.26 eV, has been taken off the energy. Even so, the vacancy's energy can lie 0.5 eV from a lone one's.", "A learned potential (PET-OMat) gave DFT its first guess, and found no other low minimum by pushing the atoms around this vacancy. From the undistorted crystal, DFT reached the same energy. Two further starting structures for DFT had a new bond between two of the vacancy's anions. Those gave no clearly lower form. Also relaxed: the same site from a starting structure with bonded anions, 0.26 eV higher (its largest move is Te's 0.91 Å and its shortest new contact is Te–Te at 2.81 Å); the same site from a starting structure with bonded anions, 0.58 eV higher (its largest move is Te's 0.96 Å and its shortest new contact is Te–Te at 2.82 Å).", "The remaining notes are on the crystal's structure and ground state.", "In r²SCAN+rVV10, a gap as narrow as this crystal's is often half the real one, or less."]}, "run_times": {"this_property": ["The learned potential PET-OMat, relaxations of a supercell with a vacancy (63 atoms, 1 defect position): 31 s on 16 vCPUs (AMD EPYC).", "r²SCAN+rVV10 relaxation in a fixed cell, 5 runs (4 k-points): from 36 s (63 atoms, 5 steps) to 1.9 min (63 atoms, 8 steps) on 16 vCPUs (AMD EPYC), summing to 5.7 min.", "r²SCAN+rVV10 single point, 10 runs (63 atoms): from 25 s (4 k-points) to 88 s (3×3×3 k-mesh) on 16 vCPUs, summing to 9.5 min.", "r²SCAN+rVV10 single point, 2 runs (4 atoms): 5 s (64 k-points) and 21 s (432 k-points) on 4 vCPUs.", "Together these used 4.2 vCPU-hours.", "Its runs, timed or not, include those on the perfect crystal, but not any shared ones behind its element's energy."]}}